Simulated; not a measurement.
{"formula": "CaH2P2O7", "space_group": "C2/c", "property": "point defect", "of": {"defect": "O vacancy", "site": ["O", "8f", 0.0918, 0.24, 0.6049]}, "method": {"name": "r²SCAN supercell at one k-point, searched from several starting structures in PBEsol, corrected for its size, and set against HSE06's band edges", "program": "VASP 6.6.1, with our DFT code for the band edges and the permittivity, and pydefect 0.10.1 for the correction", "known_error": "Seven anion vacancies' levels were 0.6 eV from measured ones on average; formation energies were 0.5 eV off for Schottky and Frenkel pairs, nearly all in halides, and a like calculation of neutral oxygen vacancies was 0.8 eV off."}, "notes": ["The remaining notes are on the crystal's structure and ground state.", "The gap in r²SCAN is typically 20 to 30% too narrow, by our tests."], "caution": "Some of these results are doubtful; see the notes after them.", "values": {"host_band_gap_eV": 7.7, "stable_charges": [2, 0], "further_charges_may_be_stable": true, "transition_levels": [{"charges": "+2/0", "above_valence_band_eV": 2.95, "below_conduction_band_eV": 4.75}], "formation_energy_with_fermi_level_at_valence_band_top_eV": {"+2": -3.48, "+1": 0.03, "0": 2.42}, "formation_energy_with_fermi_level_in_mid_gap_eV": 2.42, "growth_for_these_energies": {"favours_the_defect": "most", "chemical_potentials_from_elements_at_0_K_eV": {"O": -2.03}, "in_equilibrium_with": ["H₂ gas at 1000 K and 1 bar", "solid CaP₂O₆"]}, "opposite_growth": {"chemical_potentials_from_elements_at_0_K_eV": {"O": -1.1}, "in_equilibrium_with": ["O₂ gas at 1000 K and 1 bar"], "adds_to_formation_energy_eV": 0.93}}, "structure": {"cell": {"a": 7.355, "b": 8.094, "c": 9.81, "beta": 100.97}, "sites": [["Ca", "4a", 0, 0, 0], ["H", "8f", 0.2138, 0.293, 0.1509], ["P", "8f", 0.1643, 0.3849, 0.6907], ["O", "4e", 0, 0.5252, 0.25], ["O", "8f", 0.0918, 0.24, 0.6049], ["O", "8f", 0.1949, 0.1728, 0.174], ["O", "8f", 0.2433, 0.0206, 0.8755]], "relaxed_in": "r²SCAN", "starting_structure": "a calculated one from the Materials Project"}, "ground_state": {"method": "r²SCAN", "program": "our DFT code", "energy_above_hull_meV_per_atom": 0, "magnetic_order": "none"}, "notes_on_the_results": {"notes": ["Charges from +2 to 0 were calculated, in a supercell of 96 atoms whose images lie 10.9 Å apart. There, at one mean-value k-point, away from Γ, VASP relaxed eight defect structures with PBEsol, and then, with r²SCAN, the best at each charge that the defect held. A relaxation stops, often at its first step in the second functional, once it is predicted to gain under 4 meV more in the first or 8 meV in the second, and that gain is counted. One that runs out of steps may have up to 50 meV left. The size correction (after Kumagai and Oba) uses a static permittivity of 5.0 to 7.0 by axis. Of two sites it is on the one that is lowest at a charge of +2, by 1.97 eV in PBEsol. Its other charges were started only there, and on another site its levels may differ. Of the four sites that O has, only three were calculated.", "Aligned by the mean electrostatic potential, HSE06's valence-band top lies 0.83 eV below r²SCAN's, and its conduction-band bottom 0.35 eV above r²SCAN's, whose gap is 6.52 eV with the supercell's settings. Unless it is said below, a deep level stays put while those edges move, so its depth changes by that edge's shift.", "The level (+2/0) takes more than one electron at once (negative U), and there the charge +1 lies 0.56 eV higher.", "At a charge of +2, one P atom nearby moves 1.1 Å away from the site, and then has 4 O at 1.49 to 1.68 Å. At a charge of 0, its nearest P (at first 1.48 Å away) moves about 0.2 Å inwards.", "It didn't settle on every site, so a lower one may have been missed. No run was made at a negative charge, since the search stops where PBEsol shows no level of the defect's own for more electrons, so such a state isn't ruled out.", "A separate search, for the crystal's neutral vacancies, which our DFT code relaxed from a learned potential's guesses, found this defect lower, with a formation energy at the valence-band top of 1.86 eV at a charge of 0, though perhaps on another site. So a stable charge or a level may be missing or wrong here.", "H₂ and O₂ are taken as no richer than at 1000 K and 1 bar, and all else is at 0 K. With the Fermi level less than 1.74 eV above the valence-band top its energy is below zero, so it would form until it had pushed the Fermi level back.", "Only the nearest neighbours are listed, so longer bonds may be left out. HSE06 often makes so wide a gap too narrow, by a few tenths of an eV or, in the widest, by over 2 eV, so levels may lie further from one edge or both than is given, and one just inside the true gap may be missed. The edges' error also passes into the formation energies of charged states, and of those with a shallow or localised carrier."]}, "run_times": {"this_property": ["Our DFT code, r²SCAN single point (24 atoms, 30 k-points): 14 s on 4 vCPUs (AMD EPYC).", "Our DFT code, HSE06 single point with band energies (24 atoms, 18 k-points, bands at 1 k-point): 42 s on 16 vCPUs (AMD EPYC).", "Our DFT code, r²SCAN single point with band energies (24 atoms, 75 k-points, bands at 4 k-points): 4 s on 16 vCPUs (AMD EPYC).", "Our DFT code, r²SCAN DFPT Γ-point phonons, permittivity and Born charges with their ground state (24 atoms, 30 k-points, further k-points of its own for the field's response): 35 s on 16 vCPUs (AMD EPYC).", "pydefect, finite-size charge corrections, 7 runs: 2 to 4 s each on 4 vCPUs, summing to 19 s.", "Its runs, timed or not, include those on the perfect crystal, and any on an element, but not those behind its hull of competing phases."]}}